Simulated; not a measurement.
{"formula": "Zr3O3N2", "space_group": "Cmcm", "property": "point defect", "of": {"defect": "Al on Zr's site", "site": ["Zr", "4c", 0, 0.1909, 0.25]}, "method": {"name": "HSE06 supercell at one k-point, with the atoms held where r²SCAN left them after a search in PBEsol, and corrected for its size", "program": "VASP 6.6.1, with our DFT code for the band gap and the permittivities, and pydefect 0.10.1 for the correction", "known_error": "Only two deep acceptors' levels were checked, which were 0.06 and 0.13 eV deeper than measured; it binds localised holes less deeply than our study in r²SCAN, by up to 2 eV in the widest gaps."}, "notes": ["Charges from +1 to −1 were calculated, in a supercell of 80 atoms whose images lie 10.6 Å apart. There, at one mean-value k-point, away from Γ, VASP relaxed nine defect structures with PBEsol, and then, with r²SCAN, the best at each charge that the defect held. A relaxation stops, often at its first step in the second functional, once it is predicted to gain under 4 meV more in the first or 8 meV in the second, and that gain is counted. One that runs out of steps may have up to 50 meV left. The size correction (after Kumagai and Oba) uses a static permittivity of 13 to 25 by axis. Of two sites it is on the one that is lowest at a charge of −1, by 0.07 eV in PBEsol. Its other charges were started only there, and on another site its levels may differ.", "Only the nearest neighbours are listed, so longer bonds may be left out.", "The remaining notes are on the crystal's structure and ground state.", "The gap in r²SCAN is typically 20 to 30% too narrow, by our tests."], "caution": "Some of these results are doubtful; see the notes after them.", "values": {"host_band_gap_eV": 4.08, "stable_charges": [0, -1], "further_charges_may_be_stable": true, "transition_levels": [{"charges": "0/-1", "above_valence_band_eV": 0.59, "below_conduction_band_eV": 3.49}]}, "structure": {"cell": {"a": 4.048, "b": 10.643, "c": 10.646}, "sites": [["Zr", "4c", 0, 0.1909, 0.25], ["Zr", "8f", 0, 0.1434, 0.5577], ["O", "4c", 0, 0.753, 0.25], ["O", "8f", 0, 0.0436, 0.1156], ["N", "8f", 0, 0.2987, 0.0789]], "relaxed_in": "r²SCAN", "starting_structure": "a calculated one from the Materials Project"}, "ground_state": {"method": "r²SCAN", "program": "our DFT code", "energy_above_hull_meV_per_atom": 7, "magnetic_order": "none"}, "notes_on_the_results": {"notes": ["VASP then ran HSE06 on two of the defect's structures and on the perfect cell, with the atoms held. Those are the states that were stable in r²SCAN or might become so, and the hybrid hasn't tested any other charge. The valence-band top is the perfect cell's highest level, moved by r²SCAN's step from its k-point to the true top, and the gap of 4.1 eV is HSE06's by our DFT code.", "As the Fermi level rises through the gap, the defect's charge goes from 0 to −1. (0/−1) lies 0.59 eV above the valence-band top and 3.49 eV below the conduction-band bottom. No positive state was found to be stable in the gap (but no starting structure put a second hole into the first one's distortion).", "Counting from the valence-band top, the study from r²SCAN's energies, in the same gap, has (0/−1) at 0.66 eV. That study's energy at a charge of 0 isn't plain r²SCAN's, whose self-interaction tends to spread a carrier. The trapped hole's energy is taken from its orbital, as calculated in the same structure without that carrier.", "At a charge of −1, it has 4 O at 1.98 to 2.11 Å and 2 N at 2.07 Å, where Zr had 4 O at 2.13 Å and 2 N at 2.15 Å. At a charge of 0, with one unpaired electron and 60% of the atoms' spin on one N, it has 4 O at 1.91 to 2.11 Å and 2 N at 2.00 to 2.08 Å, where Zr had 4 O at 2.13 Å and 2 N at 2.15 Å.", "With self-interaction taken out, the study in r²SCAN traps a hole 0.66 eV from the valence-band top, at a charge of 0. Methods can differ by half an eV or more on such a carrier, even on one structure.", "HSE06 often makes so wide a gap too narrow, by a few tenths of an eV or, in the widest, by over 2 eV, so levels may lie further from one edge or both than is given, and one just inside the true gap may be missed.", "Another form of this crystal is 4 meV per atom lower, so this one may be unstable to a distortion that this supercell can't hold."]}, "run_times": {"this_property": ["Our DFT code, r²SCAN single point (16 atoms, 48 k-points): 5 s on 4 vCPUs (AMD EPYC 9R45).", "Our DFT code, HSE06 single point with band energies (16 atoms, 24 k-points, bands at 2 k-points): 43 s on 16 vCPUs (Intel Xeon).", "Our DFT code, r²SCAN single point with band energies (16 atoms, 96 k-points, bands at 4 k-points): 10 s on 4 vCPUs (AMD EPYC 9R45).", "Our DFT code, r²SCAN DFPT Γ-point phonons, permittivity and Born charges with their ground state (16 atoms, 48 k-points, further k-points of its own for the field's response): 45 s on 16 vCPUs (AMD EPYC).", "pydefect, finite-size charge corrections, 16 runs: 2 to 5 s each on 4 vCPUs, summing to 48 s.", "Its runs, timed or not, include those on the perfect crystal, and the semilocal search for the defect's structures."]}}